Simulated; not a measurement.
{"formula": "VMn", "space_group": "Pm-3m", "property": "relaxed structure and formation energy", "method": {"name": "r²SCAN", "program": "dft", "known_error": "On magnetic metals in our tests, it missed measured formation enthalpies by 0.08 eV per atom and volumes by 2% on average."}, "notes": ["A learned potential took the relaxation's first steps, and DFT finished it. No distortion of lower symmetry was looked for, except any that an order of spins or orbitals brings, so the crystal may be unstable against one.", "The hull is built from a list of measured and predicted phases of these elements, in the same method. Most of those were relaxed by a learned potential and then loosely by DFT, which in a few left the potential's cell as it was.", "In our tests the cohesive energies of 22 transition metals missed by 0.4 eV per atom on average, and a compound carries its elements' errors in proportion.", "The states at the Fermi level are averaged over about 0.1 eV.", "The formation energy is relative to bcc V and antiferromagnetic δ-Mn (lower in r²SCAN than its usual form).", "r²SCAN can give a metal moments that are too large, or that the real one lacks, and can choose the wrong order.", "r²SCAN's large moments on V made several metals' volumes over 5% too large in our tests."], "caution": "Some of these results are doubtful; see the notes after them.", "values": {"formation_energy_eV_per_atom": -0.224, "energy_above_hull_meV_per_atom": 0, "cohesive_energy_eV_per_atom": 4.17, "band_gap_eV": 0.0, "states_at_fermi_level_per_eV_per_atom": 0.62, "unenhanced_sommerfeld_coefficient_mJ_per_K2_per_mol_of_atoms": 1.47, "density_g_per_cm3": 6.68, "volume_Å3_per_atom": 13.17, "magnetic_order": "ferrimagnetic", "kind_of_order_is_decided_in_this_method": true, "net_moment_μB_per_formula_unit": 0.21, "dimensions_of_bonding": 3, "is_polar": false, "nearest_neighbours_Å": {"V–Mn": 2.58}, "neighbours": {"V": "8 Mn at 2.58 Å and 6 V at 2.97 Å", "Mn": "8 V at 2.58 Å and 6 Mn at 2.97 Å"}, "lowest_mixture_of_other_formulas": [{"formula": "V3Mn2", "space_group": "P4/mmm", "share_of_atoms": 0.625, "formation_energy_eV_per_atom": -0.17, "structure_is_from": "Alexandria"}, {"formula": "VMn2", "space_group": "I4/mmm", "share_of_atoms": 0.375, "formation_energy_eV_per_atom": -0.161, "structure_is_by_analogy": true}], "energy_above_that_mixture_meV_per_atom": -57}, "measured": ["Measured at an unlisted temperature: a = 2.900 Å (Suzuki and Hagiwara, Transactions of the Japan Institute of Metals, 1975; COD 1522977). The relaxed volume is 8.0% larger.", "Measured: volume 12.19 Å³/atom (diffraction)."], "structure": {"cell": {"a": 2.975}, "sites": [["V", "1a", 0, 0, 0], ["Mn", "1b", 0.5, 0.5, 0.5]], "relaxed_in": "r²SCAN", "before_relaxation": {"source": "a measured one from the Crystallography Open Database", "space_group": "Pm-3m", "cell": {"a": 2.9}, "sites": [["V", "1a", 0, 0, 0], ["Mn", "1b", 0.5, 0.5, 0.5]]}}, "notes_on_the_results": {"notes": ["Its volume ends 8% larger than in the measured structure from which it began, which is beyond the usual error.", "Learned potentials relaxed some other structures of this formula and put them higher, and DFT didn't calculate them, so one may still be lower."]}, "run_times": {"relaxation_and_ground_state": ["r²SCAN single point, 20 runs: from 1 s (2 atoms, 2,916 k-points, light settings) to 3.0 min (4 atoms, 1,728 k-points, spin-polarised, light settings) on 4 vCPUs, summing to 10 min.", "r²SCAN relaxation, 4 runs (2 atoms): from 18 s (9,826 k-points, 3 steps) to 82 s (4,000 k-points, spin-polarised, 8 steps) on 4 vCPUs, summing to 2.4 min.", "r²SCAN single point with band energies (2 atoms, 8,788 k-points, bands at 288 k-points, spin-polarised): 24 s on 4 vCPUs (Intel Xeon).", "Together these used 52 vCPU-minutes."]}}